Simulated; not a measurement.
{"formula": "Y3Al", "space_group": "Pm-3m", "property": "Bader charges", "method": {"name": "r²SCAN, with Bader's analysis of an all-electron density by linearised augmented plane waves (LAPW), on the structure that was relaxed by PAW", "program": "The DFT code, after a first analysis in the DFT code", "known_error": "LAPW is used since a first analysis by PAW showed a very flat density between the atoms. There a small change of the density can create, remove or multiply the electrons outside the atoms, and the DFT code warns that even a small error or strain can change an atom's charge by over 1 e. We give no figure for LAPW's own error, and these values are for one functional, one volume and one k-mesh, and for its default basis. A larger basis can still change or remove a faint maximum."}, "notes": ["A Bader charge is not an oxidation state: in a salt it's usually smaller, and in an alloy it also counts how the atoms share the space.", "Our own script averages the atoms' charges, and gives any maximum of the density on a bond between two like atoms of a non-metal or metalloid to those atoms.", "Electrons between the atoms, as in an electride, count as an atom's unless the density has a maximum there.", "The remaining notes are on the crystal's structure and ground state.", "A real form can lie above another if it is made at high pressure or temperature. DFT can also misrank two forms, as r²SCAN puts rutile above anatase, and hcp Co above bcc."], "caution": "The crystal's structure or ground state is in some doubt; see the notes after the results.", "values": {"mean_charges_e": {"Y": 0.78, "Al": -2.27}, "mean_basin_volumes_Å3": {"Y": 22.9, "Al": 40.8}, "electrons_outside_the_atoms_per_formula_unit": 0.08}, "structure": {"cell": {"a": 4.794}, "sites": [["Y", "3c", 0, 0.5, 0.5], ["Al", "1a", 0, 0, 0]], "relaxed_in": "r²SCAN", "starting_structure": "a calculated one from the Materials Project"}, "ground_state": {"method": "r²SCAN", "program": "dft", "energy_above_hull_meV_per_atom": 64, "magnetic_order": "ferromagnetic"}, "notes_on_the_results": {"notes": ["The density has maxima away from the nuclei, whose 0.08 electrons per formula unit belong to no atom.", "The cell's one such maximum is faint: on the way to a nearby nucleus the density falls by only 0.1%. The charges of a formula unit's atoms add up to the electrons outside the atoms, and so depend on it too.", "No other run in this record confirms LAPW's figures.", "The LAPW run was spin-polarised, and its cell of 4 atoms ended with an absolute magnetisation of 1.60 μB, for the first analysis's 1.59.", "The remaining notes are on the crystal's structure and ground state.", "Another structure of this formula, one from Alexandria in space group Immm, lies 30 meV per atom below the crystal.", "DFT often gives a metal weak moments that the real one lacks, so this one's may not be real."]}, "run_times": {"this_property": ["r²SCAN single point with Bader charges (4 atoms, 2,048 k-points, spin-polarised): 34 s on 4 vCPUs (AMD EPYC).", "r²SCAN all-electron LAPW single point with Bader charges (4 atoms, 2,048 k-points, spin-polarised): 87 s on 4 vCPUs (Intel Xeon).", "Together these used 8.1 vCPU-minutes."]}}